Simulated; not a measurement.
{"formula": "C26H20N6", "space_group": "P-1", "property": "relaxed structure and formation energy", "method": {"name": "r²SCAN+rVV10", "program": "dft", "known_error": "On molecular and organic crystals with hydrogen in our tests, none with a Hubbard U, it put 14 formation energies 0.1 eV per atom below their measured enthalpies, and made volumes 5% too small, on average. Its competing phases and elements may have used any of our builds. Put on one zero, their energies agreed within 0.13 meV per atom in nine of ten, but about one magnetic run in fifty ended in another state."}, "notes": ["The hull is built from a list of measured and predicted phases of these elements, in the same method. Most of those were relaxed by a learned potential and then loosely by DFT, which in a few left the potential's cell as it was.", "The formation energy leaves out zero-point energy, which matters with so much hydrogen.", "The cohesive energy is relative to free atoms, and not to free molecules.", "An organic compound can lie far above the hull and still keep, since its bonds change only over high barriers.", "The groups are judged by their atoms' distances, and leave out bonds to metals.", "A label such as C1 counts that element's sites, in the structure's order.", "The formation energy is relative to graphite, H₂ molecules and N₂ molecules.", "Our list of phases has no other structure of this formula, so none was compared."], "caution": "Some of these results are doubtful; see the notes after them.", "values": {"formation_energy_eV_per_atom": 0.101, "energy_above_hull_meV_per_atom": 281, "cohesive_energy_eV_per_atom": 5.21, "band_gap_eV": 1.1, "gap_is_direct": false, "least_direct_gap_eV": 1.13, "density_g_per_cm3": 1.39, "volume_Å3_per_atom": 9.57, "magnetic_order": "none", "covalent_groups_of_non_metals_per_formula_unit": {"C14H16N2": 1, "C12H4N4": 1}, "dimensions_of_bonding": 0, "is_polar": false, "nearest_neighbours_Å": {"C–H": 1.08, "C–N": 1.17, "C–C": 1.33}, "neighbours": {"C1 and C6": "1 H at 1.08 Å, 1 N at 1.35 Å and 1 C at 1.38 Å (N–C–C 120°)", "C2, C5, C7, C12 and C13": "1 H at 1.08 to 1.09 Å and 2 C at 1.38 to 1.41 Å (C–C–C 119 to 122°)", "C3": "2 H at 1.09 and 1.10 Å (109° apart), 1 N at 1.49 Å and 1 C at 1.49 Å (N–C–C 113°)", "C4": "1 H at 1.09 Å and 2 C at 1.33 and 1.49 Å (C–C–C 123°)", "C8 and C10": "1 N at 1.17 Å and 1 C at 1.39 Å (N–C–C 177 to 178°)", "C9 and C11": "3 C at 1.39 to 1.46 Å", "H1, H2, H3, H4, H5, H6, H7, H8, H9 and H10": "1 C at 1.08 to 1.10 Å", "N1": "3 C (2 at 1.35 and 1 at 1.49 Å)", "N2 and N3": "1 C at 1.17 Å"}, "lowest_mixture_of_other_formulas": [{"formula": "C", "share_of_atoms": 0.49}, {"formula": "NH3", "space_group": "P2_13", "share_of_atoms": 0.462, "formation_energy_eV_per_atom": -0.365, "structure_is_from": "the Materials Project"}, {"formula": "CH4", "space_group": "I-43m", "share_of_atoms": 0.048, "formation_energy_eV_per_atom": -0.258, "structure_is_from": "the Materials Project"}], "energy_above_that_mixture_meV_per_atom": 281}, "structure": {"cell": {"a": 6.637, "b": 7.791, "c": 10.432, "alpha": 106.09, "beta": 96.74, "gamma": 102.31}, "sites": [["C", "2i", 0.0092, 0.3259, 0.3449], ["C", "2i", 0.0178, 0.5299, 0.702], ["C", "2i", 0.0293, 0.0049, 0.6882], ["C", "2i", 0.0678, 0.9893, 0.5478], ["C", "2i", 0.1266, 0.5668, 0.8326], ["C", "2i", 0.1796, 0.89, 0.8623], ["C", "2i", 0.2086, 0.7498, 0.9131], ["C", "2i", 0.3769, 0.4456, 0.1252], ["C", "2i", 0.4472, 0.5864, 0.2488], ["C", "2i", 0.4474, 0.7656, 0.2509], ["C", "2i", 0.4793, 0.544, 0.3761], ["C", "2i", 0.4872, 0.3658, 0.3778], ["C", "2i", 0.4928, 0.6766, 0.5017], ["H", "2i", 0.0513, 0.6103, 0.3636], ["H", "2i", 0.0969, 0.3451, 0.4441], ["H", "2i", 0.1328, 0.9909, 0.3038], ["H", "2i", 0.1355, 0.1299, 0.7609], ["H", "2i", 0.1482, 0.456, 0.8724], ["H", "2i", 0.2187, 0.9667, 0.5276], ["H", "2i", 0.2385, 0.0356, 0.9193], ["H", "2i", 0.2961, 0.7858, 1.0152], ["H", "2i", 0.4762, 0.2576, 0.2837], ["H", "2i", 0.4871, 0.8162, 0.506], ["N", "2i", 0.071, 0.8504, 0.7355], ["N", "2i", 0.3139, 0.3241, 0.0237], ["N", "2i", 0.449, 0.9187, 0.259]], "relaxed_in": "r²SCAN+rVV10", "before_relaxation": {"source": "a measured one from the Crystallography Open Database", "space_group": "P-1", "cell": {"a": 6.793, "b": 7.89, "c": 10.57, "alpha": 105.93, "beta": 98.07, "gamma": 102.28}, "sites": [["C", "2i", 0.0067, 0.3159, 0.3431], ["C", "2i", 0.0246, 0.5427, 0.7031], ["C", "2i", 0.0309, 0.0111, 0.6879], ["C", "2i", 0.0682, 0.9944, 0.549], ["C", "2i", 0.1392, 0.5812, 0.8318], ["C", "2i", 0.1868, 0.8991, 0.8611], ["C", "2i", 0.2203, 0.7616, 0.9109], ["C", "2i", 0.3689, 0.4468, 0.1265], ["C", "2i", 0.4391, 0.5864, 0.2506], ["C", "2i", 0.4388, 0.7648, 0.2528], ["C", "2i", 0.4743, 0.5436, 0.377], ["C", "2i", 0.4858, 0.3682, 0.3787], ["C", "2i", 0.4894, 0.6737, 0.502], ["H", "2i", 0.0307, 0.5778, 0.3517], ["H", "2i", 0.0842, 0.3412, 0.4291], ["H", "2i", 0.1115, 0.9876, 0.3118], ["H", "2i", 0.1179, 0.1264, 0.7498], ["H", "2i", 0.1611, 0.4871, 0.8644], ["H", "2i", 0.204, 0.983, 0.5367], ["H", "2i", 0.2418, 0.0205, 0.914], ["H", "2i", 0.2972, 0.7898, 0.9974], ["H", "2i", 0.4767, 0.2786, 0.2981], ["H", "2i", 0.4826, 0.791, 0.5046], ["N", "2i", 0.0742, 0.8586, 0.7357], ["N", "2i", 0.3079, 0.329, 0.0254], ["N", "2i", 0.441, 0.9144, 0.2595]]}}, "measured": ["Measured at 130 K: a = 6.793 Å, b = 7.890 Å, c = 10.570 Å, α = 105.93°, β = 98.07° and γ = 102.28° (Hudson and Robson, Crystal Growth & Design, 2009; COD 4509404). The relaxed volume is 4.4% smaller. In the measured cell, the relaxed fractional coordinates put every atom but H within 0.13 Å of its measured place, and every H within 0.29 Å. A measured place of H is often rough, above all where it was found with X-rays, which hardly see H and put it too near the atom that it is bonded to."], "notes_on_the_results": {"notes": ["DFT reaches this structure both by itself and after a learned potential has taken the relaxation's first steps. No distortion of lower symmetry was looked for, except any that an order of spins or orbitals brings, so the crystal may be unstable against one.", "The strongest bonds, judged by their lengths, form separate C₁₄H₁₆N₂ and C₁₂H₄N₄ groups, and the shortest contact between those is H–N at 2.13 Å. Between atoms other than H it is C–C at 3.09 Å.", "No moments survive from a start with parallel spins.", "The band gap is indirect, from the zone-boundary point k = (0.5, −0.5, 0) to a point near k = (0.37, −0.21, 0.11). At their nearest, the two edges' k-points lie 0.28 Å⁻¹ apart. The least direct gap lies at a point near k = (0.38, −0.32, 0.07). Here k is in the reciprocal axes of the conventional cell.", "In our tests on crystals of molecules, so narrow a gap in r²SCAN+rVV10 was typically 25 to 40% narrower than HSE06's, which may itself be too narrow."]}, "run_times": {"relaxation_and_ground_state": ["The learned potential PET-MAD, first guess at the structure, which DFT may not use (52 atoms): 58 s on 4 vCPUs (AMD EPYC).", "r²SCAN+rVV10 single point, 2 runs (52 atoms, 24 k-points, spin-polarised): 10 to 11 s each on 16 vCPUs (AMD EPYC).", "r²SCAN+rVV10 relaxation, 4 runs (52 atoms): from 12 s (96 k-points, 2 steps) to 62 s (36 k-points, 19 steps) on 16 vCPUs (AMD EPYC), summing to 1.8 min.", "r²SCAN+rVV10 single point with band energies, 3 runs (52 atoms, 24 k-points): from 10 s (bands at 30 k-points) to 19 s (bands at 92 k-points) on 16 vCPUs (AMD EPYC), summing to 42 s.", "Together these used 49 vCPU-minutes."]}}